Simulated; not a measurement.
{"formula": "Ca3Ag2In4", "space_group": "C2/m", "property": "electric field gradients and quadrupole couplings", "method": {"name": "r²SCAN", "program": "dft", "known_error": "In our tests on 74 crystals, 83 quadrupole couplings of various elements lay typically 10% from the measured ones, and within 25% four times in five, though small ones can be far off."}, "notes": ["The gradients are for atoms at rest. Vzz is the tensor's principal value of largest size. A coupling is the size of eQVzz/h, for the isotope's tabulated quadrupole moment Q (Stone, IAEA, INDC(NDS)-0833, 2021). A site's number counts its element's sites in the structure's order.", "Spin–orbit coupling is left out, which can move the gradients at and beside In. In our tests it moved some heavy elements' by next to nothing, and Bi's in Bi₂Se₃ by over half."], "caution": "Some of these results are doubtful; see the notes after them.", "structure": {"cell": {"a": 11.287, "b": 4.837, "c": 9.3, "beta": 115.08}, "sites": [["Ca", "2a", 0, 0, 0], ["Ca", "4i", 0.3199, 0, 0.3569], ["Ag", "4i", 0.409, 0, 0.738], ["In", "4i", 0.0228, 0, 0.3591], ["In", "4i", 0.2619, 0, 0.9189]], "relaxed_in": "r²SCAN", "starting_structure": "a calculated one from the Alexandria database"}, "values": {"sites": {"Ca1": {"Vzz_1e21_V_per_m2": -0.63, "asymmetry": 0.08, "isotope": "43Ca", "quadrupole_coupling_size_MHz": 0.624, "highest_NQR_line_MHz": 0.134}, "Ca2": {"Vzz_1e21_V_per_m2": 0.81, "asymmetry": 0.67, "isotope": "43Ca", "quadrupole_coupling_size_MHz": 0.8, "highest_NQR_line_MHz": 0.163}, "Ag": {"Vzz_1e21_V_per_m2": 13.0, "asymmetry": 0.03}, "In1": {"Vzz_1e21_V_per_m2": 9.76, "asymmetry": 0.05, "Vzz_axis": "at 87° to its shortest bond (to Ag)", "isotope": "115In", "quadrupole_coupling_size_MHz": 182, "highest_NQR_line_MHz": 30.4}, "In2": {"Vzz_1e21_V_per_m2": 10.3, "asymmetry": 0.23, "Vzz_axis": "towards a neighbouring In", "isotope": "115In", "quadrupole_coupling_size_MHz": 191, "highest_NQR_line_MHz": 31.8}}}, "ground_state": {"method": "r²SCAN", "program": "dft", "energy_above_hull_meV_per_atom": 2, "magnetic_order": "none"}, "notes_on_the_results": {"notes": ["By Löwdin's projections, In1's p orbital along the axis of Vzz holds 0.77 electrons, and the two across it 0.93 each on average; In2's p orbital along the axis of Vzz holds 0.71 electrons, and the two across it 0.86 each on average. These counts move charge from anions to cations, so they compare only between sites with like neighbours, and to about 0.03 electron. In our tests an imbalance of under 0.2 electron followed the gradient poorly.", "At Ca1, Ca2 and Ag, a coarser mesh of k-points may change the gradient by up to a quarter, or by 0.04 × 10²¹ V/m² where it is small."]}, "run_times": {"this_property": ["r²SCAN single point with electric field gradients, 2 runs (9 atoms): 20 s (810 k-points) and 53 s (1,728 k-points) on 16 vCPUs (AMD EPYC).", "r²SCAN single point (9 atoms, 400 k-points): 13 s on 16 vCPUs (AMD EPYC).", "Together these used 23 vCPU-minutes."]}}